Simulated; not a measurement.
{"formula": "AgAu4Sn", "space_group": "C2/m", "property": "Mössbauer parameters", "of": {"nucleus": "197Au"}, "method": {"name": "r²SCAN", "program": "dft", "known_error": "Those of linear gold(I) were 11 to 38% too small, and those of square-planar gold(III) up to 1.9 mm/s off, most of all where the measured one is near zero."}, "notes": ["Spin–orbit coupling is left out, which can move the gradients at and beside Au and Sn. In our tests it moved some heavy elements' by next to nothing, and Bi's in Bi₂Se₃ by over half."], "caution": "Some of these results are doubtful; see the notes after them.", "structure": {"cell": {"a": 9.446, "b": 4.046, "c": 6.123, "beta": 108.97}, "sites": [["Ag", "2a", 0, 0, 0], ["Au", "4i", 0.3353, 0, 0.1601], ["Au", "4i", 0.332, 0, 0.6753], ["Sn", "2c", 0, 0, 0.5]], "relaxed_in": "r²SCAN", "starting_structure": "a calculated one from the Alexandria database"}, "values": {"sites": {"Au1": {"isomer_shift_mm_per_s": null, "quadrupole_splitting_mm_per_s": -0.43, "Vzz_1e21_V_per_m2": -3.97, "asymmetry": 0.27, "Vzz_axis": "at 47° to its shortest bond (to Ag)"}, "Au2": {"isomer_shift_mm_per_s": null, "quadrupole_splitting_mm_per_s": -0.33, "Vzz_1e21_V_per_m2": -3.1, "asymmetry": 0.2, "Vzz_axis": "at 48° to its shortest bond (to Ag)"}}}, "ground_state": {"method": "r²SCAN", "program": "dft", "energy_above_hull_meV_per_atom": 61, "magnetic_order": "none"}, "notes_on_the_results": {"notes": ["The parameters are for atoms at rest. Velocities are for the γ ray of 77.3 keV. The splitting has the sign of eQVzz, for the ground level's tabulated quadrupole moment Q of +547 mb (Stone, IAEA, INDC(NDS)-0833, 2021). A site's number counts its element's sites in the structure's order.", "At Au1 the isomer shift comes out as +0.17 mm/s.", "At Au1, a coarser mesh of k-points changes the quadrupole splitting by 0.03 mm/s.", "At Au2 the isomer shift comes out as +0.40 mm/s.", "At Au2, a coarser mesh of k-points changes the quadrupole splitting by 0.02 mm/s.", "By Löwdin's projections in the DFT code, Au1's d orbitals hold 9.75 electrons, and dxy + dx²−y² − (dxz + dyz)/2 − dz² is −0.03, with z along the axis of Vzz; Au2's d orbitals hold 9.75 electrons, and dxy + dx²−y² − (dxz + dyz)/2 − dz² is −0.03, with z along the axis of Vzz. These counts move charge from anions to cations, so they compare only between sites with like neighbours, and to about 0.03 electron. A positive imbalance makes Vzz more positive, but uneven p orbitals, which aren't counted, often outweigh it.", "The isomer shift is against a source in Pt, from the density at the nucleus by a straight line that is fitted to the measured shifts of 12 sites. It misses those by nearly a fifth of their range, so the shift isn't given as a value.", "The remaining notes are on the crystal's structure and ground state.", "Another structure of this formula, one from Alexandria in space group C2/m too but with its atoms arranged differently, lies 7 meV per atom below the crystal."]}, "run_times": {"this_property": ["r²SCAN single point with electric field gradients (6 atoms, 3,840 k-points): 31 s on 16 vCPUs (Intel Xeon).", "r²SCAN single point with electric field gradients on a coarser k-mesh as a check (6 atoms, 1,760 k-points): 1.8 min on 4 vCPUs (Intel Xeon).", "r²SCAN single point (6 atoms, 864 k-points): 29 s on 4 vCPUs (AMD EPYC).", "Together these used 17 vCPU-minutes."]}}